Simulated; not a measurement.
{"formula": "Se2F", "space_group": "P1", "property": "lattice thermal conductivity", "of": {"temperature_K": 300}, "method": {"name": "the phonons' Boltzmann equation with three-phonon, four-phonon and isotope scattering, and wave-like tunnelling between branches, on forces from r²SCAN+rVV10", "program": "The DFT code, phono3py 4.13 and FourPhonon 1.3, with our own scripts for the force constants", "known_error": "In our test of r²SCAN+rVV10 near 300 K on 14 crystals of layers or chains, and none of molecules, it was typically a factor of 1.4 from the measured value, and mostly too high."}, "notes": ["The conductivity is a mean over directions, for the perfect lattice as it is at 0 K, whether or not that survives to this temperature.", "The force constants were fitted to the forces in 296 randomly displaced supercells, with Born charges found by perturbation theory with r²SCAN.", "Across weak bonds the value is the least sure: in three layered crystals, other random supercells moved it by 11 to 24%, and the ratio of the best direction to the worst by up to 37%.", "The strongest bonds set the cubic forces' share, which says little of a loosely held atom.", "The carriers' medians are weighted by the heat that each mode carries, and that of the free path needn't be the product of the other two. These medians follow whichever modes still carry the heat, so more scattering can raise them.", "The carriers' speed along a direction is only its part that way, and the figures that name no direction are of the mean.", "Branches are counted from the lowest at each wavevector.", "The phonons' mesh has 2,145 wavevectors, and a listed mode's share of the heat is that of all its equivalent wavevectors together. The modes nearest Γ also stand for the longer waves that the mesh misses, so their shares, and those of the lowest frequencies, depend on the mesh. The four-phonon rates are sampled at random, so the lifetime and share of a mode that is scattered mostly that way can be far off.", "Tunnelling between branches is in the conductivity, and is left out of the shares of the heat and of the medians.", "An element's sites are numbered in the order in which the structure lists them.", "Wavevectors q are in the reciprocal axes of the conventional cell.", "The remaining notes are on the crystal's structure and ground state.", "The gap in r²SCAN+rVV10 is typically 20 to 30% too narrow, by our tests."], "caution": "Some of these results are doubtful; see the notes after them.", "values": {"conductivity_W_per_m_K": 0.6, "conductivity_by_axis_W_per_m_K": {"a": 0.51, "b": 0.46, "c": 0.71}, "principal_conductivities_W_per_m_K": [0.36, 0.51, 0.92], "isotopically_pure_conductivity_W_per_m_K": 0.6, "conductivity_in_100_nm_grains_W_per_m_K": 0.55, "conductivity_by_axis_within_one_100_nm_grain_W_per_m_K": {"a": 0.46, "b": 0.43, "c": 0.64}, "frequency_below_which_heat_is_carried_in_100_nm_grains_cm-1": {"50%": 32, "90%": 123}, "percent_of_heat_by_the_lowest_three_branches_in_100_nm_grains": 78, "lattice_thermal_diffusivity_mm2_per_s": 0.35, "isochoric_heat_capacity_MJ_per_m3_K": 1.73, "heat_carriers": {"median_free_path_nm": 4.7, "median_speed_km_per_s": 1.7, "median_lifetime_ps": 2.7, "percent_of_heat_capacity_that_carries_half_the_heat": 1.6}, "heat_carriers_along_the_best_direction": {"median_speed_km_per_s": 1.3, "median_lifetime_ps": 2.6, "percent_of_heat_capacity_that_carries_half_the_heat": 1.1}, "heat_carriers_along_the_worst_direction": {"median_speed_km_per_s": 1.1, "median_lifetime_ps": 3.2, "percent_of_heat_capacity_that_carries_half_the_heat": 0.65}, "frequency_below_which_heat_is_carried_cm-1": {"50%": 30, "90%": 103}, "percent_of_heat_by_frequency_cm-1": {"0 to 50": 76, "50 to 100": 13, "100 to 150": 2, "150 to 200": 2, "200 to 250": 1, "250 to 300": 1, "over 300": 5}, "percent_of_heat_by_branch": {"1": 29, "2": 25, "3": 26, "4": 4, "5": 2, "6": 3, "7 to 18": 12}, "modes_that_carry_the_most_heat": [{"branch": 3, "at": "q = (0, 0, 1/11)", "equivalent_wavevectors": 2, "frequency_cm-1": 18, "speed_km_per_s": 3.5, "lifetime_ps": 17, "percent_of_heat": 2.3}, {"branch": 3, "at": "q = (0, 1/13, 0)", "equivalent_wavevectors": 2, "frequency_cm-1": 16, "speed_km_per_s": 3.2, "lifetime_ps": 17, "percent_of_heat": 1.8}, {"branch": 3, "at": "q = (1/15, 0, 0)", "equivalent_wavevectors": 2, "frequency_cm-1": 17, "speed_km_per_s": 3.2, "lifetime_ps": 16, "percent_of_heat": 1.8}, {"branch": 1, "at": "q = (1/15, 0, −1/11)", "equivalent_wavevectors": 2, "frequency_cm-1": 7, "speed_km_per_s": 2.6, "lifetime_ps": 19, "percent_of_heat": 1.3}, {"branch": 1, "at": "q = (0, 1/13, −1/11)", "equivalent_wavevectors": 2, "frequency_cm-1": 5, "speed_km_per_s": 1.5, "lifetime_ps": 50, "percent_of_heat": 1.2}, {"branch": 2, "at": "q = (1/15, 0, 0)", "equivalent_wavevectors": 2, "frequency_cm-1": 8, "speed_km_per_s": 1.9, "lifetime_ps": 28, "percent_of_heat": 1.1}, {"branch": 3, "at": "q = (0, 1/13, −1/11)", "equivalent_wavevectors": 2, "frequency_cm-1": 18, "speed_km_per_s": 3.3, "lifetime_ps": 8.7, "percent_of_heat": 1.1}, {"branch": 2, "at": "q = (1/15, −1/13, 0)", "equivalent_wavevectors": 2, "frequency_cm-1": 12, "speed_km_per_s": 3.0, "lifetime_ps": 9.0, "percent_of_heat": 0.9}], "heat_capacity_weighted_anharmonic_linewidth_percent_of_frequency": 5.3, "cubic_forces_at_classical_thermal_displacements_percent_of_harmonic": 18, "four_phonon_percent_of_heat_carrying_phonons_scattering": 23, "tunnelling_percent_of_conductivity": 19}, "structure": {"cell": {"a": 4.724, "b": 5.588, "c": 6.202, "alpha": 113.95, "beta": 93.83, "gamma": 113.12}, "sites": [["Se", "1a", 0, 0, 0], ["Se", "1a", 0.1832, 0.7511, 0.6529], ["Se", "1a", 0.4754, 0.425, 0.17], ["Se", "1a", 0.7192, 0.2898, 0.4247], ["F", "1a", 0.2853, 0.5592, 0.8175], ["F", "1a", 1.0333, 0.8986, 0.4697]], "relaxed_in": "r²SCAN+rVV10", "starting_structure": "a calculated one from the Alexandria database"}, "ground_state": {"method": "r²SCAN+rVV10", "program": "dft", "energy_above_hull_meV_per_atom": 96, "magnetic_order": "none"}, "notes_on_the_results": {"notes": ["The direction of the lowest principal value lies 46° from the normal to b and c.", "The conductivity would be 33% higher without four-phonon scattering, and unchanged in the relaxation-time approximation.", "Our own correction for the longest sound waves, which phono3py's mesh samples poorly, gives 8% of the conductivity.", "The grains' walls are taken to scatter every phonon. The conductivity in grains includes 0.12 W/(m K) of tunnelling, which was calculated again with the walls' scattering added to the modes' widths. The values by axis within one grain include tunnelling.", "Tunnelling isn't calculated again for the mean values without four-phonon scattering and with one isotope of each element, but is held at 0.11 W/(m K).", "By the fitted force constants, the lowest optical mode at Γ is 53 cm⁻¹, with 79% of its kinetic energy on Se (39% on Se4 and 19% on Se1) and 21% on F (14% on F2); and the lowest mode of the waves that double the cell, at q = (0, 1/2, 1/2), is 16 cm⁻¹, with 91% of its kinetic energy on Se (32% on Se4 and 21% on Se3). Under 40 cm⁻¹ the fit can be off by tens of cm⁻¹, and can hide a weak instability. A mode can be low because its atoms are heavy, so these shares needn't show which atom is held most loosely.", "At 300 K its phonons are strongly damped. Heat then also shifts their frequencies, which is left out, and can change the value by a third or more.", "A separate calculation of its harmonic spectrum, by frozen waves, found no imaginary mode at its own wavevectors.", "The remaining notes are on the crystal's structure and ground state.", "The crystal's relaxation moved far from the starting structure."]}, "run_times": {"this_property": ["Drawing of randomly displaced supercells: 1 s on 4 vCPUs (Intel Xeon).", "r²SCAN+rVV10 single point, 94 runs: from 7 s to 36 s (both of those: 30 atoms, 12 k-points) on 16 vCPUs, summing to 19 min.", "r²SCAN+rVV10 single point, 206 runs: from 12 s (18 atoms, 12 k-points) to 30 s (24 atoms, 12 k-points) on 4 vCPUs (AMD EPYC), summing to 69 min.", "r²SCAN DFPT permittivity and Born charges with their ground state (6 atoms, 210 k-points, further k-points of its own for the field's response): 83 s on 16 vCPUs (Intel Xeon).", "phono3py and FourPhonon, phonon Boltzmann transport with three-phonon scattering and randomly sampled four-phonon processes, after a fit of force constants to given forces (6 atoms, 2,145 three-phonon q-points): 14 min on 16 vCPUs (AMD EPYC).", "Together these used 14 vCPU-hours."]}}